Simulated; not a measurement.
{"formula": "Cu2ZnSiS4", "space_group": "Pmn2_1", "property": "point defect", "of": {"defect": "Zn on Si's site"}, "method": {"name": "HSE06 supercell at one k-point, with the atoms held where r²SCAN left them after a search in PBEsol, and corrected for its size", "program": "VASP 6.6.1, with our DFT code for the band gap and the permittivities, and pydefect 0.10.1 for the correction", "known_error": "This sort of defect wasn't checked systematically, but donors' levels deeper than 0.1 eV were 0.3 eV from measured ones on average, and anion vacancies' 0.5 eV."}, "notes": ["Charges from +2 to −2 were calculated, in a supercell of 64 atoms whose images lie 11.5 Å apart. There, at one mean-value k-point, away from Γ, VASP relaxed 14 defect structures with PBEsol, and then, with r²SCAN, the best at each charge that the defect held. A relaxation stops, often at its first step in the second functional, once it is predicted to gain under 4 meV more in the first or 8 meV in the second, and that gain is counted. One that runs out of steps may have up to 50 meV left. The size correction (after Kumagai and Oba) uses a static permittivity of 8.2 to 9.2 by axis.", "Only the nearest neighbours are listed, so longer bonds may be left out.", "The remaining notes are on the crystal's structure and ground state.", "r²SCAN puts Cu's and Ag's filled d levels too high, so such a compound's gap is typically 0.6 to 1.1 eV too narrow, and can close."], "caution": "Some of these results are doubtful; see the notes after them.", "structure": {"cell": {"a": 7.311, "b": 6.41, "c": 6.116}, "sites": [["Cu", "4b", 0.248, 0.1717, 0], ["Zn", "2a", 0, 0.3483, 0.4908], ["Si", "2a", 0, 0.6702, 0.9897], ["S", "2a", 0, 0.3553, 0.8738], ["S", "2a", 0, 0.6804, 0.3405], ["S", "4b", 0.2371, 0.8341, 0.8712]], "relaxed_in": "r²SCAN", "starting_structure": "a measured one from the Crystallography Open Database"}, "values": {"host_band_gap_eV": 2.67, "stable_charges": [0, -1, -2], "further_charges_may_be_stable": true, "transition_levels": [{"charges": "0/-1", "above_valence_band_eV": null, "below_conduction_band_eV": null}, {"charges": "-1/-2", "above_valence_band_eV": null, "below_conduction_band_eV": null}]}, "ground_state": {"method": "r²SCAN", "program": "our DFT code", "energy_above_hull_meV_per_atom": 0, "magnetic_order": "none"}, "notes_on_the_results": {"notes": ["VASP then ran HSE06 on four of the defect's structures and on the perfect cell, with the atoms held. Those are the states that were stable in r²SCAN or might become so, and the hybrid hasn't tested any other charge. The valence-band top is the perfect cell's highest level, moved by r²SCAN's step from its k-point to the true top, and the gap of 2.7 eV is HSE06's by our DFT code.", "A carrier is widely spread in the hybrid. In so small a cell its exchange with itself and the size correction then make its level too deep, so that isn't settled. In our tests such acceptors came out 0.15 to 0.35 eV deeper than measured.", "A charge of +1 isn't counted, since its last carriers are probably the band's own, which only so small a cell holds near the defect.", "As the Fermi level rises through the gap, the defect's charge seems to go from +1 to 0, then −1, then −2. (+1/0) isn't settled, and came out 0.19 eV above the valence-band top and 2.48 eV below the conduction-band bottom. (0/−1) isn't settled, and came out 0.32 eV above the valence-band top and 2.35 eV below the conduction-band bottom. (−1/−2) isn't settled, and came out 0.81 eV above the valence-band top and 1.86 eV below the conduction-band bottom.", "Counting from the valence-band top, the study from r²SCAN's energies, in the same gap, has (0/−1) at 0.18 eV; (−1/−2) at 0.60 eV.", "At a charge of −2, it has 4 S at 2.30 Å, where Si had 4 S at 2.15 Å. At a charge of −1, with one unpaired electron and 44% of the atoms' spin on four Cu and two S, it has 4 S at 2.29 Å, where Si had 4 S at 2.15 Å. At a charge of 0, it has 4 S at 2.29 Å, where Si had 4 S at 2.15 Å. At a charge of +1, with one unpaired electron and 53% of the atoms' spin on six Cu and two S, it has 4 S at 2.30 Å, where Si had 4 S at 2.15 Å.", "At a charge of +1, 0 and −1 a carrier has a wide orbital, which in so small a cell gains up to 0.11 eV too much by exchange with itself, so it may be bound that much less.", "HSE06 often makes so wide a gap too narrow, by a few tenths of an eV or, in the widest, by over 2 eV, so levels may lie further from one edge or both than is given, and one just inside the true gap may be missed.", "Another form of this crystal is 2 meV per atom lower, so this one may be unstable to a distortion that this supercell can't hold."]}, "run_times": {"this_property": ["Our DFT code, r²SCAN single point (16 atoms, 36 k-points): 14 s on 4 vCPUs (AMD EPYC).", "Our DFT code, HSE06 single point with band energies (16 atoms, 36 k-points, bands at 1 k-point): 91 s on 16 vCPUs (AMD EPYC).", "Our DFT code, r²SCAN single point with band energies (16 atoms, 64 k-points, bands at 4 k-points): 20 s on 4 vCPUs (AMD EPYC).", "Our DFT code, r²SCAN DFPT Γ-point phonons, permittivity and Born charges with their ground state (16 atoms, 54 k-points, 54-point k-mesh for the density and further k-points of its own for the field's response): 68 s on 16 vCPUs (AMD EPYC).", "pydefect, finite-size charge corrections, 17 runs: 1 to 2 s each on 4 vCPUs, summing to 32 s.", "Its runs, timed or not, include those on the perfect crystal, and the semilocal search for the defect's structures."]}}